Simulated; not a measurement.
{"material": "amorphous Si₆₆Ba₃₄ oxide", "family": "silicate glasses and oxynitrides", "design": {"base": "Si", "second": "Ba", "second_percent": 34, "third": null, "third_percent": 0, "fourth": null, "fourth_percent": 0, "nitrogen": 0}, "nominal_atomic_percent": {"Ba": 12.78, "O": 62.41, "Si": 24.81}, "method": "One cell of this glass, which learned potentials quenched from the melt and DFT then relaxed. One cell's values scatter about the glass's. Springs kept the hot anions from pairing. So fast a quench leaves more disorder than a real glass has, and the composition may really crystallise or unmix. VASP then calculated the cells in r²SCAN+rVV10 at one k-point, without spin. A cell counts as relaxed if no force is over 0.15 eV/Å. A learned potential proposes how the ions follow a strain or a field, and directions in which it slides are pinned. That can leave one cell's modulus a fifth too high. The moduli are Voigt's averages, an upper bound. Neighbours are counted within 1.32 times the cation's usual distance to its three nearest anions, and their means are over the cations. The mean bond length averages each kind of bond's median. The formation energy is from the elements' crystals and molecules, whose runs had their own cutoff and k-meshes, with no correction. The electrons' responses are plain r²SCAN's. The spectrum is of independent electrons on a finer mesh, with the empty bands raised by HSE06's shift. Tauc's line is fitted where α is 30,000 to 200,000 per cm, and no gap is given where it ends well below the cells' lowest transitions. The index is at 633 nm, from ε∞ in a finite field, with that spectrum's dispersion.", "check_against_measurements": {"summary": "Against measurements on dense films and bulk glasses of oxides and oxynitrides, this method's mean error, and its root-mean-square error in a change, were: density 1% low and 5% (45 cases); Young's modulus 18% low and 21% (29 cases); index 1% high and 3% (34 cases); dielectric constant κ 3% low and 37% (76 cases); Tauc gap 13% low and 23% (31 cases, and 1 with no value). Over amorphous materials of all sorts, they were 1% high and 2% for 50 bond lengths, and 1% high and 13% for 53 coordination numbers. No formation energy or thermal conductivity was compared.", "properties": {"density": {"bar": "met", "least_change_taken_as_resolved": "12%"}, "Young's modulus": {"bar": "missed, with an error in a change of 21% (23% among films), against a bar of 11% and 64% for predicting no change", "least_change_taken_as_resolved": "26%"}, "refractive index": {"bar": "missed, with an error in a change of 4.1% among films, against a bar of 3.5% and 19% for predicting no change", "least_change_taken_as_resolved": "7%"}, "dielectric constant κ": {"bar": "missed, with an error in a change of 37% (45% among films), against a bar of 15% and 90% for predicting no change", "least_change_taken_as_resolved": "57%"}, "Tauc gap": {"bar": "missed, with an error in a change of 23%, against a bar of 9% and 39% for predicting no change", "least_change_taken_as_resolved": "26%"}, "mean bond length": {"bar": "missed, with an error in a change of 2.7% among films, against a bar of 2% and 22% for predicting no change", "least_change_taken_as_resolved": "4%"}, "mean coordination number": {"bar": "missed, with an error in a change of 13% (15% among films), against a bar of 10% and 69% for predicting no change", "least_change_taken_as_resolved": "17%"}}}, "atoms_in_the_cell": {"Ba": 13, "O": 63, "Si": 25}, "density_g_per_cm3": 3.78, "youngs_modulus_gpa": 61.746, "mean_coordination": 5.263, "mean_bond_length_angstrom": 2.23, "formation_energy_ev_per_atom": -3.151, "static_dielectric_constant": 8.366, "refractive_index": 1.639, "tauc_gap_ev": 6.505, "bulk_modulus_gpa": 49.897, "shear_modulus_gpa": 23.863, "electronic_dielectric_constant": 2.645, "hse06_gap_between_levels_at_gamma_ev": 5.823, "failures": [], "structure_from_the_learned_potential": {"cubic_cell_side_angstrom": 11.602, "positions_angstrom": {"Ba": [[4.486, 3.991, 0.241], [0.037, 7.336, 8.303], [4.534, 7.084, 9.336], [2.938, 9.32, 3.375], [10.646, 4.825, 4.367], [5.773, 5.392, 5.7], [5.271, 0.885, 6.978], [9.927, 0.506, 8.869], [9.643, 4.39, 11.052], [11.02, 11.551, 0.962], [1.339, 8.25, 0.256], [7.334, 9.295, 8.939], [8.501, 1.311, 5.009]], "O": [[3.017, 5.762, 4.623], [3.136, 1.351, 0.104], [7.604, 0.605, 2.111], [1.007, 6.37, 6.236], [8.154, 9.765, 1.467], [1.589, 3.936, 0.178], [3.238, 10.637, 6.267], [0.826, 10.053, 5.539], [5.778, 8.935, 10.914], [7.141, 2.928, 9.576], [5.715, 1.356, 4.47], [1.626, 1.0, 5.831], [10.926, 2.351, 5.04], [9.425, 9.484, 10.782], [6.77, 6.627, 7.732], [0.149, 6.09, 10.896], [1.538, 3.59, 5.208], [3.055, 8.086, 5.87], [7.222, 10.408, 3.829], [3.624, 5.914, 7.156], [4.847, 9.123, 7.779], [6.23, 5.741, 11.404], [6.294, 3.39, 7.097], [8.992, 6.332, 6.221], [5.776, 3.402, 2.649], [8.547, 2.064, 7.468], [10.157, 8.718, 6.117], [2.223, 2.08, 9.293], [1.972, 8.84, 9.317], [5.178, 9.326, 5.137], [9.179, 7.106, 8.779], [6.013, 7.723, 1.663], [4.738, 1.812, 9.728], [8.514, 4.615, 8.179], [10.513, 9.926, 3.81], [3.813, 1.633, 2.528], [6.876, 0.283, 9.257], [0.694, 10.822, 10.548], [10.384, 8.63, 1.489], [7.316, 5.541, 2.195], [5.603, 10.309, 1.699], [3.664, 8.673, 1.023], [10.207, 11.344, 6.202], [7.597, 8.296, 5.275], [2.065, 11.177, 1.896], [8.352, 7.268, 0.475], [7.105, 10.696, 6.427], [1.237, 1.969, 1.807], [8.046, 3.868, 4.085], [2.836, 5.959, 10.886], [1.149, 11.021, 7.964], [3.178, 11.253, 9.605], [1.292, 4.498, 9.208], [11.129, 4.059, 1.893], [4.003, 3.365, 4.477], [9.753, 7.434, 3.89], [11.208, 2.546, 9.897], [0.466, 2.686, 7.435], [6.407, 1.63, 0.062], [8.058, 3.138, 1.468], [0.707, 8.008, 3.035], [9.096, 1.31, 11.551], [2.144, 4.234, 2.698]], "Si": [[7.611, 3.239, 7.992], [8.303, 6.204, 7.824], [4.884, 2.315, 3.558], [9.097, 7.719, 5.378], [2.59, 1.03, 1.622], [5.222, 8.919, 0.799], [2.582, 6.482, 6.095], [7.842, 1.627, 0.853], [6.925, 6.578, 0.964], [1.455, 5.186, 10.697], [2.652, 4.232, 4.243], [1.009, 3.589, 1.664], [1.678, 11.103, 6.439], [6.366, 1.551, 10.029], [3.27, 1.174, 10.108], [6.778, 9.725, 5.228], [0.854, 2.935, 8.992], [9.025, 8.765, 0.523], [7.079, 10.653, 2.247], [1.749, 10.419, 9.411], [10.786, 10.108, 5.442], [4.108, 9.205, 6.414], [10.801, 8.455, 3.068], [7.342, 3.992, 2.68], [0.667, 2.343, 5.862]]}}, "structure_relaxed_by_dft": {"cubic_cell_side_angstrom": 11.537, "positions_angstrom": {"Ba": [[4.402, 3.99, 0.322], [0.035, 7.303, 8.249], [4.509, 7.03, 9.32], [2.914, 9.219, 3.384], [10.59, 4.804, 4.395], [5.772, 5.354, 5.653], [5.174, 0.895, 6.983], [9.919, 0.434, 8.909], [9.548, 4.393, 10.955], [10.961, 11.467, 1.057], [1.312, 8.184, 0.256], [7.28, 9.281, 8.863], [8.413, 1.317, 5.056]], "O": [[3.007, 5.75, 4.57], [3.069, 1.319, 0.1], [7.585, 0.629, 2.138], [0.97, 6.269, 6.183], [8.123, 9.756, 1.412], [1.523, 3.877, 0.112], [3.219, 10.561, 6.245], [0.821, 9.97, 5.488], [5.783, 8.869, 10.87], [7.108, 2.946, 9.532], [5.658, 1.283, 4.46], [1.632, 0.979, 5.762], [10.859, 2.272, 4.918], [9.406, 9.455, 10.677], [6.71, 6.56, 7.709], [0.101, 6.054, 10.781], [1.518, 3.546, 5.046], [3.0, 8.015, 5.904], [7.19, 10.312, 3.801], [3.59, 5.807, 7.126], [4.834, 9.064, 7.762], [6.146, 5.726, 11.364], [6.367, 3.303, 6.991], [8.926, 6.271, 6.195], [5.793, 3.347, 2.638], [8.635, 2.049, 7.499], [10.104, 8.639, 6.073], [2.169, 2.053, 9.205], [1.992, 8.779, 9.263], [5.124, 9.232, 5.109], [9.122, 7.112, 8.733], [5.993, 7.716, 1.706], [4.689, 1.873, 9.709], [8.506, 4.599, 8.176], [10.43, 9.861, 3.775], [3.799, 1.634, 2.496], [6.791, 0.308, 9.219], [0.732, 10.777, 10.519], [10.319, 8.567, 1.46], [7.282, 5.529, 2.197], [5.566, 10.3, 1.673], [3.637, 8.62, 1.016], [10.151, 11.264, 6.194], [7.529, 8.243, 5.294], [2.026, 11.101, 1.941], [8.291, 7.243, 0.44], [7.018, 10.662, 6.395], [1.219, 1.973, 1.826], [8.002, 3.882, 4.118], [2.786, 5.941, 10.859], [1.129, 10.946, 7.919], [3.197, 11.204, 9.501], [1.314, 4.505, 9.09], [11.101, 4.123, 1.931], [4.019, 3.366, 4.44], [9.644, 7.377, 3.847], [11.106, 2.594, 9.768], [0.483, 2.723, 7.303], [6.386, 1.665, 0.096], [8.092, 3.139, 1.496], [0.684, 7.927, 3.035], [9.072, 1.295, 11.491], [2.244, 4.237, 2.578]], "Si": [[7.643, 3.201, 7.961], [8.254, 6.174, 7.801], [4.877, 2.279, 3.539], [9.022, 7.655, 5.349], [2.56, 1.015, 1.63], [5.195, 8.89, 0.808], [2.552, 6.399, 6.071], [7.832, 1.639, 0.873], [6.875, 6.564, 0.971], [1.42, 5.156, 10.6], [2.669, 4.221, 4.155], [1.015, 3.594, 1.637], [1.66, 11.027, 6.393], [6.314, 1.587, 9.999], [3.229, 1.186, 10.04], [6.712, 9.67, 5.204], [0.833, 2.953, 8.871], [8.975, 8.732, 0.476], [7.049, 10.615, 2.231], [1.763, 10.36, 9.362], [10.715, 10.039, 5.407], [4.074, 9.129, 6.406], [10.714, 8.383, 3.04], [7.337, 3.984, 2.689], [0.662, 2.311, 5.749]]}}, "run_times": ["melt and quench on the learned potential PET-MAD-S 1.6, 6 runs (99 to 101 atoms): 3,402 to 7,316 s each on 4 vCPUs (AMD EPYC, Intel Xeon).", "r²SCAN+rVV10 relaxation in VASP, 6 runs (99 to 101 atoms): 375 to 1,752 s each on 16 vCPUs (AMD EPYC, Intel Xeon).", "r²SCAN response to a field in VASP, 4 runs (101 atoms): 921 to 1,876 s each on 16 vCPUs (AMD EPYC, Intel Xeon).", "r²SCAN+rVV10 force constants in VASP, 4 runs (101 atoms): 423 to 724 s each on 16 vCPUs (AMD EPYC, Intel Xeon).", "r²SCAN+rVV10 elastic constants in VASP, 6 runs (99 to 101 atoms): 765 to 1,608 s each on 16 vCPUs (AMD EPYC, Intel Xeon).", "HSE06 levels in VASP, 4 runs (101 atoms): 267 to 347 s each on 16 vCPUs (AMD EPYC, Intel Xeon).", "r²SCAN optical spectrum in VASP, 4 runs (101 atoms): 506 to 1,217 s each on 16 vCPUs (AMD EPYC, Intel Xeon)."]}